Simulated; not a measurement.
{"formula": "CaAgMnCl6", "space_group": "P-31c", "property": "plasma frequency and Fermi velocity", "method": {"name": "r²SCAN+U (U = 1.7 eV on Mn)", "program": "The DFT code and BoltzTraP2 26.3.1", "known_error": "In our tests on 28 metals, its plasma frequencies missed the measured ones by 13% in the median and were mostly too high, most of all in the magnets Fe and FeSn, at 1.7 and 2.6 times the measured."}, "notes": ["BoltzTraP2 interpolated the bands from 473 irreducible k-points. The sums over the Fermi surface are at 300 K, without spin–orbit coupling. The plasma frequency is Drude's, unscreened. All electrons are taken to have one mean free path λ, which isn't calculated. Correlations that make electrons heavier are left out.", "These figures depend on the U, and this method can leave a real Mott insulator metallic.", "These are the figures of the magnetic order that is given, and can change much with that order.", "The remaining notes are on the crystal's structure and ground state.", "r²SCAN+U can choose the wrong magnetic order, or give one to a crystal that really has none."], "caution": "Some of these results are doubtful; see the notes after them.", "structure": {"cell": {"a": 6.565, "c": 11.606}, "sites": [["Ag", "2b", 0, 0, 0], ["Ca", "2c", "1/3", "2/3", 0.25], ["Mn", "2d", "2/3", "1/3", 0.25], ["Cl", "12i", 0.0325, 0.3561, 0.6274]], "relaxed_in": "r²SCAN+U (U = 1.7 eV on Mn)", "starting_structure": "a calculated one from the Alexandria database"}, "values": {"plasma_frequency_eV": 1.19, "rms_fermi_velocity_1e5_m_per_s": 2.44, "resistivity_times_mean_free_path_1e-16_ohm_m2": 88.9, "lowest_plasma_frequency_eV": 1.03, "highest_plasma_frequency_eV": 1.46, "resistivity_times_mean_free_path_along_best_axis_1e-16_ohm_m2": 63.5, "resistivity_times_mean_free_path_along_worst_axis_1e-16_ohm_m2": 111, "spin_polarisation_of_current_percent": 100}, "ground_state": {"method": "r²SCAN+U", "program": "dft", "energy_above_hull_meV_per_atom": 33, "magnetic_order": "ferromagnetic"}, "notes_on_the_results": {"notes": ["The plasma frequency is 1.03 eV in the ab plane and 1.46 along c, with a root mean square of 1.19.", "The resistivity times λ is 111 × 10⁻¹⁶ Ω m² in the ab plane and 63.5 along c, with a harmonic mean of 88.9.", "The mean plasma frequency is 1.19 eV for the majority spin and 0.00 eV for the minority spin, which add in squares. In these sums the two spins have 0.22 and 0.00 states per eV and atom. With one relaxation time, the current's spin polarisation is 100%, in favour of the majority spin.", "In this method it has few carriers, whose number rests on a slight overlap of the bands, so these figures are only rough.", "The remaining notes are on the crystal's structure and ground state.", "The Mn ions lie on a symmetry axis and, by a rough count from the net moment, may have their d level partly filled. Uniform strains that split it led to no clearly lower state, but no run started from a Jahn–Teller distortion that alternates from ion to ion. So r²SCAN+U could have missed a gap that needs such a distortion, or an order of the orbitals or charges.", "The crystal comes out as a metal with its U, which suits insulators: a U favours moments, and an order of charges or orbitals that would open a gap can be missed."]}, "run_times": {"this_property": ["r²SCAN+U single point with band energies, 8 runs (18 atoms, 320 k-points, spin-polarised): from 32 s (bands at 28 k-points) to 1.9 min (bands at 320 k-points) on 16 vCPUs (Intel Xeon), summing to 12 min.", "BoltzTraP2, band interpolation and Boltzmann transport, 4 runs (18 atoms, 6 bands): from 2 s (72 irreducible k-points) to 4 s (473 irreducible k-points) on 4 vCPUs, summing to 11 s.", "Together these used 3.1 vCPU-hours."]}}